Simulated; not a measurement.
{"formula": "La2SiO5", "space_group": "C2/c", "property": "point defect", "of": {"defect": "P on Si's site", "site": ["Si", "8f", 0.1683, 0.4023, 0.5595]}, "method": {"name": "HSE06 supercell at one k-point, with the atoms held where r²SCAN left them after a search in PBEsol, and corrected for its size", "program": "VASP 6.6.1, with our DFT code for the band gap and the permittivities, and pydefect 0.10.1 for the correction"}, "notes": ["Only the nearest neighbours are listed, so longer bonds may be left out.", "The remaining notes are on the crystal's structure and ground state.", "The gap in r²SCAN is typically 20 to 30% too narrow, by our tests."], "caution": "Some of these results are doubtful; see the notes after them.", "values": {"host_band_gap_eV": 5.57, "stable_charges": null, "transition_levels": [{"charges": "+1/-1", "above_valence_band_eV": null, "below_conduction_band_eV": null}]}, "structure": {"cell": {"a": 11.433, "b": 11.853, "c": 11.655, "beta": 98.8}, "sites": [["La", "8f", 0.0253, 0.1383, 0.4294], ["La", "8f", 0.1411, 0.3571, 0.9302], ["La", "8f", 0.1915, 0.3327, 0.2575], ["Si", "4e", 0, 0.8725, 0.25], ["Si", "8f", 0.1683, 0.4023, 0.5595], ["O", "4e", 0, 0.248, 0.25], ["O", "8f", 0.0217, 0.0514, 0.637], ["O", "8f", 0.0595, 0.3123, 0.5389], ["O", "8f", 0.1155, 0.2077, 0.7898], ["O", "8f", 0.1293, 0.4818, 0.1197], ["O", "8f", 0.1659, 0.22, 0.0767], ["O", "8f", 0.2047, 0.4439, 0.4344], ["O", "8f", 0.2159, 0.1567, 0.3661]], "relaxed_in": "r²SCAN", "starting_structure": "a calculated one from the Materials Project"}, "ground_state": {"method": "r²SCAN", "program": "our DFT code", "energy_above_hull_meV_per_atom": 76, "magnetic_order": "none"}, "notes_on_the_results": {"notes": ["Charges from +1 to −1 were calculated, in a supercell of 96 atoms whose images lie 11.4 Å apart. There, at one mean-value k-point, away from Γ, VASP relaxed 13 defect structures with PBEsol, and then, with r²SCAN, the best at each charge that the defect held. A relaxation stops, often at its first step in the second functional, once it is predicted to gain under 4 meV more in the first or 8 meV in the second, and that gain is counted. One that runs out of steps may have up to 50 meV left. The size correction (after Kumagai and Oba) uses a static permittivity of 11.6 to 15.0 by axis. Of two sites it is on the one that is lowest at a charge of +1, by 0.03 eV in PBEsol. Its other charges were started only there, and on another site its levels may differ.", "VASP then ran HSE06 on four of the defect's structures and on the perfect cell, with the atoms held. Those are the states that were stable in r²SCAN or might become so, and the hybrid hasn't tested any other charge. The valence-band top is the perfect cell's highest level, moved by r²SCAN's step from its k-point to the true top, and the gap of 5.6 eV is HSE06's by our DFT code.", "As the Fermi level rises through the gap, the defect's charge seems to go from +1 to −1. (+1/−1) isn't settled: at a charge of 0, the study in r²SCAN, with self-interaction taken out, traps its electron, and the hybrid binds it less than that study does, and by under 0.6 eV if at all, on a structure from that study. Whatever that state's energy, the charges +1 and −1 cross 4.98 eV above the valence-band top and 0.59 eV below the conduction-band bottom, so the donor level is at least that deep. The charge of −1 may not be stable at all, since the state at a charge of 0 may lie lower.", "Counting from the valence-band top, the study from r²SCAN's energies, in the same gap, has (+1/−1) at 4.77 eV.", "At a charge of +1, it has 4 O at 1.54 Å, where Si had 4 O at 1.62 to 1.65 Å. At a charge of −1, it has 3 O at 1.59 Å, where Si had 4 O at 1.62 to 1.65 Å (of which 1 O is now 2.87 Å away), and lies 0.3 Å off the site, and one O atom has moved 1.4 Å away from the defect's site.", "Much of the conduction-band bottom lies on La, whose 4f levels r²SCAN misplaces, so the defect's levels are less sure than usual.", "These further numbers aren't settled. A state at a charge of 0 isn't counted, since a carrier is bound less than in r²SCAN with its self-interaction taken out. If it is counted, then by HSE06's own states, at +1, 0 and −1, the metastable (+1/0) lies 0.46 eV below the conduction-band bottom.", "HSE06 often makes so wide a gap too narrow, by a few tenths of an eV or, in the widest, by over 2 eV, so levels may lie further from one edge or both than is given, and one just inside the true gap may be missed.", "The remaining notes are on the crystal's structure and ground state.", "The crystal lies 76 meV per atom above another structure of this formula, one from the Materials Project in space group P2_1/c."], "on_the_method": {"known_error": "Twenty donors' levels were 0.13 eV from measured ones on average, but the eight deeper than 0.1 eV were 0.3 off and the worst 1.2."}}, "run_times": {"this_property": ["Our DFT code, r²SCAN single point (48 atoms, 16 k-points): 11 s on 16 vCPUs (AMD EPYC).", "Our DFT code, HSE06 single point (48 atoms, 8 k-points): 3.7 min on 32 vCPUs (AMD EPYC).", "Our DFT code, r²SCAN single point with band energies (48 atoms, 30 k-points, bands at 4 k-points): 18 s on 16 vCPUs (AMD EPYC).", "Our DFT code, r²SCAN DFPT Γ-point phonons, permittivity and Born charges with their ground state (48 atoms, 16 k-points, further k-points of its own for the field's response): 2.8 min on 16 vCPUs (AMD EPYC).", "pydefect, finite-size charge corrections, 22 runs: 2 to 8 s each on 4 vCPUs (AMD EPYC), summing to 68 s.", "Its runs, timed or not, include those on the perfect crystal, and the semilocal search for the defect's structures."]}}